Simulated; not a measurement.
{"material": "Al0.67Sc0.33N with La on 8.33% of the cation sites, as a (0001) film at -2% biaxial strain", "wanted": "its permittivity, stiffness and piezoelectric constants", "series": ["Wurtzites with 4 La on cation sites, in a cell of 48 formula units, as a film at -2% strain: the host changes", "Al0.67Sc0.33N with 4 X on cation sites, in a cell of 48 formula units, as a film at -2% strain: the element X changes", "Al0.67Sc0.33N with 4 La on cation sites, in a cell of 48 formula units, as a film: the strain changes", "Al0.67Sc0.33N with n La on cation sites, in a cell of 48 formula units, as a film at -2% strain: the number n changes"], "method": "Plane-wave PAW DFT in our DFT code, at 0 K, in a neutral periodic cell of 48 formula units, Al28Sc16La4N48, with a smooth cutoff centred at 570 eV (510 in HSE06). Structures were searched with the learned potential PET-MAD, and relaxed on the forces of r²SCAN+rVV10. The cations are in one fixed quasi-random arrangement. The film is a bulk cell with no surfaces, whose plane is held at this strain from the same composition's stress-free wurtzite phase (positive is tensile). Its height is free. Values in r²SCAN, PBEsol and LDA are each relaxed again in that functional, on its own lattice. Gaps are between the last filled and the first empty level on four k-points that include Γ, after a search for lower electronic states, and HSE06's are on the r²SCAN+rVV10 structures. Optical permittivities and Born charges are by perturbation theory, on k-points that our DFT code refines. The ions' harmonic response, the stiffness and the Berry phases are by finite differences on the k-point (¼, ¼, ¼).", "definitions": "Permittivities are relative and at fixed strain, stiffnesses are at fixed field, and piezoelectric constants are the proper ones. All are those of one domain, with no part from moving walls, hopping defects or a change of phase. Axis 3 is c, from a cation to the anion that it bonds along c, and the tensors are averaged about it. d33f = e33/C33 and e31f = e31 − e33·C13/C33 are a clamped film's, kt² = e33²/(e33² + ε₀·ε33·C33), and the sound speed is the longitudinal one at open circuit. Stiffnesses are the slopes of the stress in the strained state, and C13 is that of σ3. The effective polar frequency is that at which one vibration with all the Born charges' strength would give the ions' part of the permittivity. The shifts are means along axis 3, for a field or a strain along it, and linearity is tested only there. Coordinations are Hoppe's effective ones.", "known_errors": ["Mean errors of r²SCAN+rVV10 against measurements at room temperature, with marks that were set beforehand: undoped wurtzites' stiffness, 5% on 15 values (mark 10%); undoped wurtzites' piezoelectric constants, 17% on 6 values (mark 20%); undoped wurtzites' static permittivity, 8% on 5 values (mark 15%); AlScN's stiffness, 5% on 14 values (mark 10%) and 8% on 6 changes with doping (mark 50%); AlScN's piezoelectric constants e, 10% on 11 values (mark 20%) and 22% on 2 changes with doping (mark 50%); AlScN's piezoelectric constants d, 13% on 7 values (mark 30%); d33 in wurtzite alloys other than AlScN, 57% on 4 values (mark 30%), which misses; their gain in d33, 37% on 6 changes with doping (mark 50%); AlN alloys' coupling, 36% on 7 values (mark 30%) and 65% on 2 changes with doping (mark 50%), which misses; AlN alloys' sound speed, 6% on 5 values (mark 7%) and 20% on 3 changes with doping (mark 50%); AlN alloys' static permittivity, 19% on 8 values (mark 20%); wurtzites' optical permittivity, 12% on 11 values (mark 10%) and 37% on 5 changes with doping (mark 50%), which misses.", "For AlN and its alloys alone, the sizes were off by these amounts: static permittivity −35 to +15% (9 values); constants e −13 to +24% (14 values); constants d −22 to +28% (9 values); coupling −4 to +94% (7 values); stiffness −16 to +14% (19 values); optical permittivity −6 to −3% (3 values).", "Most alloys' measured values are films' or resonators', and laboratories differ by up to about half, so that error may not all be the method's. Strained films, GaN's piezoelectric constants and hosts other than AlN, GaN and ZnO weren't checked against measurements.", "Against denser k-meshes, in three alloys, the semilocal permittivities, stiffnesses and e33 moved by 0.2% at most, and the shears' e by under 2%.", "In 8 polar cells VASP, along our DFT code's patterns of shifts, differed on average by 12.6% in the ions' part of ε33, 1.2% in e33 and 0.3% in C33.", "In 12 nitride alloys, the standard deviation between two or three quasi-random arrangements was 0 to 8% in e33, 1 to 12% in d33f and 0 to 5% in ε33."], "phases": {"wurtzite": {"static_permittivity_33": {"r²SCAN+rVV10": 14.19, "r²SCAN": 14.19, "PBEsol": 15.16, "LDA": 15.04}, "static_permittivity_11": {"r²SCAN+rVV10": 11.25, "r²SCAN": 11.24, "PBEsol": 11.93, "LDA": 11.82}, "optical_permittivity_33": {"r²SCAN+rVV10": 5.57, "r²SCAN": 5.54, "PBEsol": 6.12, "LDA": 6.09}, "optical_permittivity_11": {"r²SCAN+rVV10": 5.47, "r²SCAN": 5.44, "PBEsol": 5.99, "LDA": 5.97}, "e33_C_per_m2": {"r²SCAN+rVV10": 1.95, "r²SCAN": 1.86, "PBEsol": 2.07, "LDA": 2.21}, "e31_C_per_m2": {"r²SCAN+rVV10": -0.66, "r²SCAN": -0.65, "PBEsol": -0.67, "LDA": -0.69}, "e15_C_per_m2": {"r²SCAN+rVV10": -0.61, "r²SCAN": -0.58, "PBEsol": -0.61, "LDA": -0.65}, "d33f_pm_per_V": {"r²SCAN+rVV10": 7.98, "r²SCAN": 7.63, "PBEsol": 9.23, "LDA": 9.44}, "e31f_C_per_m2": {"r²SCAN+rVV10": -1.63, "r²SCAN": -1.56, "PBEsol": -1.77, "LDA": -1.88}, "thickness_coupling_kt2_percent": {"r²SCAN+rVV10": 11.0, "r²SCAN": 10.1, "PBEsol": 12.4, "LDA": 13.5}, "C33_GPa": {"r²SCAN+rVV10": 244, "r²SCAN": 243, "PBEsol": 224, "LDA": 233}, "C11_GPa": {"r²SCAN+rVV10": 265, "r²SCAN": 266, "PBEsol": 250, "LDA": 259}, "C12_GPa": {"r²SCAN+rVV10": 148, "r²SCAN": 146, "PBEsol": 142, "LDA": 149}, "C13_GPa": {"r²SCAN+rVV10": 121, "r²SCAN": 119, "PBEsol": 119, "LDA": 126}, "C44_GPa": {"r²SCAN+rVV10": 68, "r²SCAN": 69, "PBEsol": 64, "LDA": 66}, "sound_speed_along_c_km_per_s": {"r²SCAN+rVV10": 8.39, "r²SCAN": 8.36, "PBEsol": 8.1, "LDA": 8.22}, "gap_eV": {"r²SCAN+rVV10": 3.04, "r²SCAN": 3.06, "PBEsol": 2.6, "LDA": 2.61, "HSE06": 3.87}, "lattice_constants_A": {"r²SCAN+rVV10": [3.263, 5.209], "r²SCAN": [3.267, 5.223], "PBEsol": [3.267, 5.194], "LDA": [3.242, 5.143]}, "what_explains_them_in_r²SCAN+rVV10": {"c_over_a": 1.597, "mean_u": 0.3868, "least_and_most_buckling_of_a_column_A": [0.27, 0.75], "volume_per_cation_site_A3": 24.01, "density_g_per_cm3": 3.894, "by_element": {"Al": {"coordination": 4.0, "bond_A": 1.904, "bader_charge_e": 2.49, "born_charge_11_33_e": [2.66, 2.73], "shift_against_N_pm_per_MV_per_cm": 0.28, "shift_against_N_pm_per_percent_of_strain": 0.76}, "Sc": {"coordination": 4.0, "bond_A": 2.079, "bader_charge_e": 1.87, "born_charge_11_33_e": [3.09, 3.28], "shift_against_N_pm_per_MV_per_cm": 0.49, "shift_against_N_pm_per_percent_of_strain": 2.08}, "La": {"coordination": 4.0, "bond_A": 2.322, "bader_charge_e": 1.78, "born_charge_11_33_e": [3.86, 3.85], "shift_against_N_pm_per_MV_per_cm": 0.42, "shift_against_N_pm_per_percent_of_strain": 1.57}, "N": {"coordination": 3.6, "bond_A": 1.955, "bader_charge_e": -2.22, "born_charge_11_33_e": [-2.9, -3.01]}}, "mean_stress_in_the_plane_GPa": -5.5, "effective_polar_frequency_11_33_per_cm": [547, 464], "ions'_part_of_the_permittivity_33": {"linear": 8.62, "between fields of ±1 MV/cm": 8.61}, "with_the_ions_clamped": {"e33_C_per_m2": -0.68, "C33_GPa": 371}, "ions'_part_of_e33_C_per_m2": {"linear": 2.62, "between strains of ±0.5%": 2.63}}}}, "changes": {"from": "Al0.67Sc0.33N with La on 8.33% of the cation sites, as a (0001) film at 0% biaxial strain", "the wurtzite phase's static permittivity along c": {"r²SCAN+rVV10": -0.92, "r²SCAN": -0.95, "PBEsol": -1.05, "LDA": -0.97, "methods_agree_on_the_sign": "yes"}, "the wurtzite phase's e33, in C/m²": {"r²SCAN+rVV10": -0.45, "r²SCAN": -0.46, "PBEsol": -0.48, "LDA": -0.45, "methods_agree_on_the_sign": "yes"}, "the wurtzite phase's d33 with its plane clamped, in pm/V": {"r²SCAN+rVV10": -3.24, "r²SCAN": -3.29, "PBEsol": -3.93, "LDA": -3.67, "methods_agree_on_the_sign": "yes"}, "the wurtzite phase's thickness coupling kt², in %": {"r²SCAN+rVV10": -5.7, "r²SCAN": -5.8, "PBEsol": -6.5, "LDA": -6.2, "methods_agree_on_the_sign": "yes"}, "the wurtzite phase's C33, in GPa": {"r²SCAN+rVV10": 31, "r²SCAN": 30, "PBEsol": 31, "LDA": 30, "methods_agree_on_the_sign": "yes"}}, "r²SCAN+rVV10_structure_of_the_wurtzite_phase": {"cell_A": [[9.788, 0.0, 0.0], [0.0, 11.303, 0.0], [0.0, 0.0, 10.418]], "fractional_positions": {"Al": "0.9968 0.0096 0.9969; 0.1602 0.2373 0.0161; 0.9966 0.1532 0.2525; 0.9951 0.9976 0.4960; 0.1570 0.2429 0.4954; 0.9979 0.1443 0.7450; 0.1654 0.9314 0.2484; 0.9987 0.4968 0.5143; 0.9962 0.6716 0.7487; 0.1622 0.9202 0.7495; 0.3380 0.1697 0.2608; 0.5092 0.4080 0.2726; 0.5098 0.2429 0.4981; 0.3312 0.4929 0.0253; 0.4973 0.7655 0.9964; 0.5090 0.9245 0.2534; 0.5092 0.7561 0.5000; 0.4982 0.9146 0.7392; 0.8352 0.2378 0.0106; 0.6656 0.1627 0.2552; 0.6725 0.9961 0.4987; 0.8346 0.2327 0.4996; 0.6705 0.1500 0.7415; 0.8256 0.9289 0.2487; 0.6734 0.5054 0.5038; 0.8344 0.7546 0.5192; 0.6666 0.6855 0.7375; 0.8353 0.9228 0.7430", "Sc": "0.1672 0.4009 0.2418; 0.9963 0.4986 0.0187; 0.1670 0.7576 0.9706; 0.1745 0.7555 0.5244; 0.3218 0.9997 0.0121; 0.4919 0.2515 0.9943; 0.3346 0.9967 0.4740; 0.3327 0.1494 0.7359; 0.4988 0.4154 0.7178; 0.3423 0.6818 0.2255; 0.3337 0.5041 0.4728; 0.3556 0.6672 0.7603; 0.6622 0.0034 0.9907; 0.8313 0.4031 0.2640; 0.8290 0.7682 0.9796; 0.6632 0.6806 0.2639", "La": "0.1816 0.4039 0.7691; 0.0046 0.6956 0.2640; 0.8275 0.3959 0.7501; 0.6427 0.5152 0.0039", "N": "0.9955 0.9976 0.1851; 0.1648 0.2193 0.1965; 0.9966 0.1582 0.4341; 0.1499 0.4066 0.4513; 0.0012 0.9877 0.6796; 0.1506 0.2192 0.6738; 0.9991 0.1707 0.9369; 0.1730 0.4040 0.0077; 0.9958 0.4983 0.2128; 0.1869 0.7877 0.1647; 0.9952 0.6647 0.4871; 0.1464 0.9162 0.4276; 0.0047 0.5152 0.6962; 0.1670 0.7539 0.7296; 0.9918 0.6635 0.9349; 0.1504 0.9373 0.9273; 0.3404 0.0067 0.2239; 0.5034 0.2505 0.2044; 0.3350 0.1820 0.4435; 0.5185 0.4073 0.4568; 0.3294 0.9768 0.6769; 0.5162 0.2327 0.6797; 0.3161 0.1680 0.9394; 0.4556 0.4139 0.9167; 0.3544 0.4912 0.2106; 0.5089 0.7755 0.1750; 0.3468 0.6868 0.4313; 0.5221 0.9116 0.4336; 0.3393 0.5155 0.6644; 0.5104 0.7623 0.6776; 0.3499 0.6534 0.9708; 0.4831 0.9165 0.9230; 0.6636 0.0076 0.1949; 0.8331 0.2257 0.1935; 0.6688 0.1589 0.4384; 0.8337 0.4071 0.4753; 0.6642 0.9910 0.6867; 0.8361 0.2025 0.6752; 0.6745 0.1753 0.9255; 0.8334 0.3984 0.9819; 0.6600 0.5004 0.2307; 0.8124 0.7772 0.1774; 0.6762 0.6718 0.4621; 0.8347 0.9141 0.4392; 0.6577 0.5264 0.6890; 0.8355 0.7603 0.7012; 0.6486 0.7012 0.9161; 0.8430 0.9409 0.9228"}}, "run_times": ["one phase's search with PET-MAD, and its r²SCAN+rVV10 relaxations in our DFT code, 2 runs (96 atoms): 187 to 285 s each on 8 vCPUs (AMD EPYC).", "one phase's r²SCAN+rVV10 relaxations in our DFT code as a clamped film, with starts and steps from PET-MAD (96 atoms): 244 s on 8 vCPUs (Intel Xeon).", "r²SCAN+rVV10 relaxations and responses to fields and strains, for 1 phase, in our DFT code (96 atoms): 994 s on 16 vCPUs (Intel Xeon).", "the phases relaxed again in r²SCAN, in our DFT code, with steps from PET-MAD (96 atoms): 143 s on 8 vCPUs (AMD EPYC 9755).", "r²SCAN relaxations and responses to fields and strains, for 1 phase, in our DFT code (96 atoms): 1,025 s on 16 vCPUs (Intel Xeon Platinum 8488C).", "the phases relaxed again in PBEsol, in our DFT code, with steps from PET-MAD (96 atoms): 265 s on 8 vCPUs (Intel Xeon).", "PBEsol relaxations and responses to fields and strains, for 1 phase, in our DFT code (96 atoms): 283 s on 16 vCPUs (AMD EPYC 9R45).", "the phases relaxed again in LDA, in our DFT code, with steps from PET-MAD (96 atoms): 80 s on 8 vCPUs (Intel Xeon).", "LDA relaxations and responses to fields and strains, for 1 phase, in our DFT code (96 atoms): 258 s on 16 vCPUs (AMD EPYC).", "HSE06 single points in our DFT code, with a search for lower electronic states (96 atoms): 133 s on 16 vCPUs (AMD EPYC 9R45)."]}